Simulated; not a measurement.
{"formula": "Sr2ZnHfS5", "space_group": "Cmc2_1", "property": "surface energy and band edges", "of": {"face": "(1 0 0)", "termination": "half a plane of Sr2ZnHfS5, with Sr2ZnHfS5 at 1.94 Å beneath it as cut"}, "method": {"name": "r²SCAN on a slab, with HSE06 for the band edges that are marked so", "program": "dft", "known_error": "In our tests on ten faces, ionisation energies were on average 0.4 eV off in HSE06 and 0.8 in r²SCAN, and up to 1.1 and 1.7 too low (MgO), and seven faces' affinities 0.3 and 0.4 eV off on average, and up to 0.9 and 1.2; the surface energy is untested."}, "notes": ["The band edges are the crystal's own, and leave out the face's states in the gap.", "The cut leaves half of one plane on each side, and a face that ends in a whole plane can have very different values.", "The cut breaks 11.3 Sr–S (2.93 to 3.44 Å), 3.8 Hf–S (2.59 to 2.61 Å) and 1.9 Zn–S (2.32 Å) bonds per nm², for the two new faces together.", "The slab is bare and stoichiometric. A learned potential (PET-OMat) chose its cut and starting positions, from which r²SCAN relaxed it, with its middle held. A reconstruction may have been missed.", "The values leave out spin–orbit coupling.", "The remaining notes are on the crystal's structure and ground state.", "The gap in r²SCAN is typically 20 to 30% too narrow, by our tests."], "caution": "Some of these results are doubtful; see the notes after them.", "structure": {"cell": {"a": 3.875, "b": 17.241, "c": 12.283}, "sites": [["Sr", "4a", 0, 0.1078, 0], ["Sr", "4a", 0, 0.1255, 0.3705], ["Zn", "4a", 0, 0.4447, 0.237], ["Hf", "4a", 0, 0.2109, 0.6643], ["S", "4a", 0, 0.0612, 0.6338], ["S", "4a", 0, 0.2845, 0.0247], ["S", "4a", 0, 0.3037, 0.3048], ["S", "4a", 0, 0.3539, 0.6794], ["S", "4a", 0, 0.4999, 0.4023]], "relaxed_in": "r²SCAN", "starting_structure": "a calculated one from the Alexandria database", "slab": {"atoms": 162, "thickness_A": 17.4, "surface_cell": {"a": 12.28, "b": 17.24, "gamma": 90.0}}}, "values": {"surface_energy_J_per_m2": 0.76, "ionisation_energy_eV": 5.17, "electron_affinity_eV": 3.79, "ionisation_energy_hse06_eV": 5.53, "electron_affinity_hse06_eV": 3.61, "gap_at_face_eV": 1.11, "filled_surface_states_above_valence_top_eV": 0.27, "tensile_surface_stress_averaged_over_directions_N_per_m": 0.1, "outer_atoms_move_out_from_slab_middle_A": {"S": {"least": -0.19, "greatest": 0.31}, "Sr": -0.17, "Hf": -0.61, "Zn": -0.36}}, "ground_state": {"method": "r²SCAN", "program": "dft", "energy_above_hull_meV_per_atom": 24, "magnetic_order": "none"}, "notes_on_the_results": {"notes": ["Relaxing moves Sr atoms by up to 1.0 Å, so the values are of a face that has rearranged, and may no longer end as it was cut.", "The surface energy isn't converged with thickness: a thinner slab gives 0.82 J/m².", "Another cut of this face gives 0.84 J/m²."]}, "run_times": {"this_property": ["The learned potential PET-OMat, first guess at the structure, which DFT may not use (18 atoms): 10 s on 4 vCPUs (AMD EPYC).", "The learned potential PET-OMat, screening and relaxations of candidate slabs, 4 runs (at most 128 atoms): from 66 s (1 face) to 6.3 min (14 faces) on 16 vCPUs, summing to 9.7 min.", "r²SCAN relaxation in a fixed cell, 11 runs (cell with vacuum): from 37 s (36 atoms, 10 k-points, 6 steps) to 2.7 min (162 atoms, 2 k-points, 7 steps) on 16 vCPUs, summing to 16 min.", "r²SCAN single point, 14 runs: from 11 s (18 atoms, 52 k-points) to 2.2 min (108 atoms, 4 k-points, cell with vacuum) on 16 vCPUs, summing to 15 min.", "r²SCAN single point, 5 runs: from 25 s (18 atoms, 32 k-points) to 76 s (36 atoms, 12 k-points, cell with vacuum) on 4 vCPUs (AMD EPYC), summing to 4.1 min.", "r²SCAN single point with band energies, 5 runs (cell with vacuum): from 61 s (54 atoms, 12 k-points, bands at 21 k-points) to 11 min (162 atoms, 4 k-points, bands at 12 k-points) on 16 vCPUs, summing to 28 min.", "r²SCAN single point with band energies, 2 runs (18 atoms, bands at 1 k-point): 18 s (20 k-points) and 32 s (81 k-points) on 4 vCPUs (AMD EPYC).", "HSE06 single point with band energies (18 atoms, 81 k-points, bands at 1 k-point): 38 s on 32 vCPUs (AMD EPYC).", "HSE06 single point, 4 runs (cell with vacuum): from 2.2 min (36 atoms, 10 k-points) to 2.4 min (108 atoms, 1 k-point) on 16 vCPUs (AMD EPYC), summing to 9.4 min.", "Together these used 22 vCPU-hours.", "These runs were for 6 cuts of its faces together."]}}